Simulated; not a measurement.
{"material": "amorphous Dy₀.₈Be₀.₂O₁.₄ on 4H-SiC", "family": "amorphous insulators on GaN and silicon carbide", "design": {"channel": "4H-SiC", "host": "Dy", "guest": "Be", "share": 0.2, "nitrogen": 0}, "what": "one periodic stack of amorphous Dy₀.₈Be₀.₂O₁.₄ and 4H-SiC(0001), with two interfaces", "formula": "Be8Dy32C120H24O68Si120", "method": "Quenched from the melt with the learned potential PET-MAD, and partly relaxed in r²SCAN (our DFT code) with the channel's inner planes held. The barriers use this stack's line-up, HSE06 edges for the channel, and dielectric-dependent PBE0 edges for the vibrating glass. The channel is two mirrored halves, whose backs are capped with hydrogen and face each other across a gap.", "check_against_measurements": {"summary": "Barriers for holes were compared with 18 photoemission values from three groups, mostly of simple oxides on GaN. A change of insulator within one group's values was 0.63 eV off, against 1.03 eV for predicting no change, but among the metal oxides alone it was hardly better than predicting no change. Barriers for electrons failed the same check (1.6 eV off, no better than no change), and oxynitrides, the interface's own dipole and the other properties are unchecked.", "properties": {"barrier for holes": {"bar": "missed, with an error in a change of 0.63 eV, where 0.5 was allowed and predicting no change gives 1.03", "least_change_taken_as_resolved": "0.65 eV"}}, "failed": {"barrier for electrons": "an error in a change of 1.63 eV, against a bar of 0.50 and 1.60 for predicting no change"}}, "known_limit": "Against 12 measured cases on GaN and SiC, ten of this method's conduction edges were within about 0.8 eV, as often high as low. MgO's was about 3 eV too low, and that of an oxide of Al and Ti 1.5 eV too high. So a change in the barrier for electrons between insulators was no better than predicting none. Where our DFT code holds a lanthanide's 4f shell in the core, it uses pslibrary's PAW files with an added f projector. That projector was set by agreement with VASP, so a repeat in VASP isn't wholly independent.", "caveats": ["The learned potential treated Dy as Y. DFT has Dy with its 4f shell in the core, so the edges leave out any 4f levels.", "By our own rule, a cell is partly crystallised if its cations' strongest Bragg peak is over half a perfect crystal's. Glassy ones have 0.15 to 0.4 of it, and some lie between.", "The hybrid's gaps of these glasses can miss those of real films by about 2 eV either way. Silica's is 9.9 eV against a measured 8.9 (Afanas'ev and Stesmans, 2000), and MgO's barriers on GaN are 2.3 eV for holes and 0.1 for electrons, against a measured 1.2 and 2.8 (Supardan and colleagues, 2019)."], "quench_ps": 13.8, "partly_crystallised": false, "strongest_bragg_peak_of_the_cations": 0.341, "barriers_ev": {"electrons": 0.596, "holes": 2.01}, "r2scan_gap_at_one_k_point_ev": 1.953, "largest_force_left_ev_angstrom": 0.077, "structure_from_learned_potential": {"lattice_angstrom": [[9.228, 5.328, 0.0], [-9.228, 5.328, 0.0], [0.0, 0.0, 45.214]], "sites_fractional": [["Si", 0.9982, 0.5014, 0.6078], ["Si", 0.1638, 0.8349, 0.5982], ["Si", 0.9945, 0.9983, 0.6053], ["Si", 0.166, 0.3381, 0.6079], ["Si", 0.3333, 0.676, 0.607], ["Si", 0.3312, 0.1723, 0.6074], ["Si", 0.499, 0.5041, 0.6084], ["Si", 0.6644, 0.8403, 0.6066], ["Si", 0.4983, 0.0031, 0.6074], ["Si", 0.6657, 0.3347, 0.6074], ["Si", 0.831, 0.6647, 0.6072], ["Si", 0.836, 0.1704, 0.6071], ["C", 0.1645, 0.6679, 0.592], ["C", 0.3318, 0.0043, 0.5928], ["C", 0.1644, 0.169, 0.5929], ["C", 0.3333, 0.506, 0.5937], ["C", 0.4979, 0.8383, 0.5921], ["C", 0.4989, 0.3365, 0.5933], ["C", 0.6661, 0.6701, 0.5935], ["C", 0.8317, 0.0026, 0.5916], ["C", 0.6653, 0.1681, 0.5931], ["C", 0.8318, 0.5002, 0.5927], ["C", 0.9958, 0.8316, 0.5915], ["C", 0.0012, 0.3378, 0.5928], ["Si", 0.1661, 0.6657, 0.5498], ["Si", 0.334, 0.0016, 0.55], ["Si", 0.1664, 0.168, 0.551], ["Si", 0.3336, 0.5011, 0.5513], ["Si", 0.5001, 0.8342, 0.5506], ["Si", 0.4999, 0.3344, 0.5512], ["Si", 0.6661, 0.6667, 0.5513], ["Si", 0.8328, 0.0008, 0.5504], ["Si", 0.6667, 0.1668, 0.5511], ["Si", 0.8325, 0.4993, 0.551], ["Si", 0.9983, 0.8325, 0.5494], ["Si", 0.0001, 0.3339, 0.5511], ["C", 0.1667, 0.5, 0.5366], ["C", 0.3333, 0.8333, 0.5366], ["C", 0.1667, 1.0, 0.5366], ["C", 0.3333, 0.3333, 0.5366], ["C", 0.5, 0.6667, 0.5366], ["C", 0.5, 0.1667, 0.5366], ["C", 0.6667, 0.5, 0.5366], ["C", 0.8333, 0.8333, 0.5366], ["C", 0.6667, 1.0, 0.5366], ["C", 0.8333, 0.3333, 0.5366], ["C", 0.0, 0.6667, 0.5366], ["C", 0.0, 0.1667, 0.5366], ["Si", 0.1667, 0.5, 0.4947], ["Si", 0.3333, 0.8333, 0.4947], ["Si", 0.1667, 1.0, 0.4947], ["Si", 0.3333, 0.3333, 0.4947], ["Si", 0.5, 0.6667, 0.4947], ["Si", 0.5, 0.1667, 0.4947], ["Si", 0.6667, 0.5, 0.4947], ["Si", 0.8333, 0.8333, 0.4947], ["Si", 0.6667, 1.0, 0.4947], ["Si", 0.8333, 0.3333, 0.4947], ["Si", 0.0, 0.6667, 0.4947], ["Si", 0.0, 0.1667, 0.4947], ["C", 0.1667, 0.6667, 0.4808], ["C", 0.3333, 0.0, 0.4808], ["C", 0.1667, 0.1667, 0.4808], ["C", 0.3333, 0.5, 0.4808], ["C", 0.5, 0.8333, 0.4808], ["C", 0.5, 0.3333, 0.4808], ["C", 0.6667, 0.6667, 0.4808], ["C", 0.8333, 0.0, 0.4808], ["C", 0.6667, 0.1667, 0.4808], ["C", 0.8333, 0.5, 0.4808], ["C", 0.0, 0.8333, 0.4808], ["C", 0.0, 0.3333, 0.4808], ["Si", 0.1667, 0.6667, 0.439], ["Si", 0.3333, 0.0, 0.439], ["Si", 0.1667, 0.1667, 0.439], ["Si", 0.3333, 0.5, 0.439], ["Si", 0.5, 0.8333, 0.439], ["Si", 0.5, 0.3333, 0.439], ["Si", 0.6667, 0.6667, 0.439], ["Si", 0.8333, 0.0, 0.439], ["Si", 0.6667, 0.1667, 0.439], ["Si", 0.8333, 0.5, 0.439], ["Si", 0.0, 0.8333, 0.439], ["Si", 0.0, 0.3333, 0.439], ["C", 1.0, 0.5, 0.4252], ["C", 0.1667, 0.8333, 0.4252], ["C", 0.0, 0.0, 0.4252], ["C", 0.1667, 0.3333, 0.4252], ["C", 0.3333, 0.6667, 0.4252], ["C", 0.3333, 0.1667, 0.4252], ["C", 0.5, 0.5, 0.4252], ["C", 0.6667, 0.8333, 0.4252], ["C", 0.5, 1.0, 0.4252], ["C", 0.6667, 0.3333, 0.4252], ["C", 0.8333, 0.6667, 0.4252], ["C", 0.8333, 0.1667, 0.4252], ["Si", 1.0, 0.5, 0.3834], ["Si", 0.1667, 0.8333, 0.3834], ["Si", 0.0, 0.0, 0.3834], ["Si", 0.1667, 0.3333, 0.3834], ["Si", 0.3333, 0.6667, 0.3834], ["Si", 0.3333, 0.1667, 0.3834], ["Si", 0.5, 0.5, 0.3834], ["Si", 0.6667, 0.8333, 0.3834], ["Si", 0.5, 1.0, 0.3834], ["Si", 0.6667, 0.3333, 0.3834], ["Si", 0.8333, 0.6667, 0.3834], ["Si", 0.8333, 0.1667, 0.3834], ["C", 0.1667, 0.6667, 0.3694], ["C", 0.3333, 0.0, 0.3694], ["C", 0.1667, 0.1667, 0.3694], ["C", 0.3333, 0.5, 0.3694], ["C", 0.5, 0.8333, 0.3694], ["C", 0.5, 0.3333, 0.3694], ["C", 0.6667, 0.6667, 0.3694], ["C", 0.8333, 0.0, 0.3694], ["C", 0.6667, 0.1667, 0.3694], ["C", 0.8333, 0.5, 0.3694], ["C", 0.0, 0.8333, 0.3694], ["C", 0.0, 0.3333, 0.3694], ["H", 0.1667, 0.6667, 0.3457], ["H", 0.3333, 0.0, 0.3457], ["H", 0.1667, 0.1667, 0.3457], ["H", 0.3333, 0.5, 0.3457], ["H", 0.5, 0.8333, 0.3457], ["H", 0.5, 0.3333, 0.3457], ["H", 0.6667, 0.6667, 0.3457], ["H", 0.8333, 0.0, 0.3457], ["H", 0.6667, 0.1667, 0.3457], ["H", 0.8333, 0.5, 0.3457], ["H", 0.0, 0.8333, 0.3457], ["H", 0.0, 0.3333, 0.3457], ["Si", 0.0095, 0.504, 0.9974], ["Si", 0.1712, 0.8374, 0.9984], ["Si", 0.999, 0.9975, 0.0004], ["Si", 0.1722, 0.3345, 0.0006], ["Si", 0.3403, 0.6724, 0.0003], ["Si", 0.3388, 0.1718, 0.9997], ["Si", 0.5045, 0.5031, 0.0025], ["Si", 0.6682, 0.8368, 0.0035], ["Si", 0.5042, 0.0043, 0.9989], ["Si", 0.6716, 0.3372, 0.9984], ["Si", 0.8359, 0.6693, 0.0015], ["Si", 0.8375, 0.1706, 0.998], ["C", 0.1713, 0.6704, 0.0128], ["C", 0.3373, 0.004, 0.0128], ["C", 0.1679, 0.1653, 0.0133], ["C", 0.3359, 0.5029, 0.0146], ["C", 0.5024, 0.8385, 0.0147], ["C", 0.5051, 0.3354, 0.0144], ["C", 0.6697, 0.6692, 0.0155], ["C", 0.837, 0.0049, 0.0143], ["C", 0.6711, 0.1702, 0.0126], ["C", 0.8398, 0.5025, 0.0124], ["C", 0.0038, 0.8349, 0.0142], ["C", 0.0045, 0.3359, 0.0127], ["Si", 0.1669, 0.6671, 0.0551], ["Si", 0.3341, 0.0007, 0.0551], ["Si", 0.1667, 0.1661, 0.0556], ["Si", 0.3332, 0.5005, 0.056], ["Si", 0.4999, 0.8344, 0.0561], ["Si", 0.5011, 0.3331, 0.0559], ["Si", 0.6671, 0.6668, 0.0567], ["Si", 0.8344, 0.0017, 0.0559], ["Si", 0.6674, 0.1673, 0.055], ["Si", 0.8347, 0.5001, 0.055], ["Si", 0.001, 0.8337, 0.0558], ["Si", 0.0005, 0.3339, 0.0551], ["C", 0.1667, 0.5, 0.0695], ["C", 0.3333, 0.8333, 0.0695], ["C", 0.1667, 1.0, 0.0695], ["C", 0.3333, 0.3333, 0.0695], ["C", 0.5, 0.6667, 0.0695], ["C", 0.5, 0.1667, 0.0695], ["C", 0.6667, 0.5, 0.0695], ["C", 0.8333, 0.8333, 0.0695], ["C", 0.6667, 1.0, 0.0695], ["C", 0.8333, 0.3333, 0.0695], ["C", 0.0, 0.6667, 0.0695], ["C", 0.0, 0.1667, 0.0695], ["Si", 0.1667, 0.5, 0.1114], ["Si", 0.3333, 0.8333, 0.1114], ["Si", 0.1667, 1.0, 0.1114], ["Si", 0.3333, 0.3333, 0.1114], ["Si", 0.5, 0.6667, 0.1114], ["Si", 0.5, 0.1667, 0.1114], ["Si", 0.6667, 0.5, 0.1114], ["Si", 0.8333, 0.8333, 0.1114], ["Si", 0.6667, 1.0, 0.1114], ["Si", 0.8333, 0.3333, 0.1114], ["Si", 0.0, 0.6667, 0.1114], ["Si", 0.0, 0.1667, 0.1114], ["C", 0.1667, 0.6667, 0.1253], ["C", 0.3333, 0.0, 0.1253], ["C", 0.1667, 0.1667, 0.1253], ["C", 0.3333, 0.5, 0.1253], ["C", 0.5, 0.8333, 0.1253], ["C", 0.5, 0.3333, 0.1253], ["C", 0.6667, 0.6667, 0.1253], ["C", 0.8333, 0.0, 0.1253], ["C", 0.6667, 0.1667, 0.1253], ["C", 0.8333, 0.5, 0.1253], ["C", 0.0, 0.8333, 0.1253], ["C", 0.0, 0.3333, 0.1253], ["Si", 0.1667, 0.6667, 0.1671], ["Si", 0.3333, 0.0, 0.1671], ["Si", 0.1667, 0.1667, 0.1671], ["Si", 0.3333, 0.5, 0.1671], ["Si", 0.5, 0.8333, 0.1671], ["Si", 0.5, 0.3333, 0.1671], ["Si", 0.6667, 0.6667, 0.1671], ["Si", 0.8333, 0.0, 0.1671], ["Si", 0.6667, 0.1667, 0.1671], ["Si", 0.8333, 0.5, 0.1671], ["Si", 0.0, 0.8333, 0.1671], ["Si", 0.0, 0.3333, 0.1671], ["C", 1.0, 0.5, 0.1809], ["C", 0.1667, 0.8333, 0.1809], ["C", 0.0, 0.0, 0.1809], ["C", 0.1667, 0.3333, 0.1809], ["C", 0.3333, 0.6667, 0.1809], ["C", 0.3333, 0.1667, 0.1809], ["C", 0.5, 0.5, 0.1809], ["C", 0.6667, 0.8333, 0.1809], ["C", 0.5, 1.0, 0.1809], ["C", 0.6667, 0.3333, 0.1809], ["C", 0.8333, 0.6667, 0.1809], ["C", 0.8333, 0.1667, 0.1809], ["Si", 1.0, 0.5, 0.2228], ["Si", 0.1667, 0.8333, 0.2228], ["Si", 0.0, 0.0, 0.2228], ["Si", 0.1667, 0.3333, 0.2228], ["Si", 0.3333, 0.6667, 0.2228], ["Si", 0.3333, 0.1667, 0.2228], ["Si", 0.5, 0.5, 0.2228], ["Si", 0.6667, 0.8333, 0.2228], ["Si", 0.5, 1.0, 0.2228], ["Si", 0.6667, 0.3333, 0.2228], ["Si", 0.8333, 0.6667, 0.2228], ["Si", 0.8333, 0.1667, 0.2228], ["C", 0.1667, 0.6667, 0.2367], ["C", 0.3333, 0.0, 0.2367], ["C", 0.1667, 0.1667, 0.2367], ["C", 0.3333, 0.5, 0.2367], ["C", 0.5, 0.8333, 0.2367], ["C", 0.5, 0.3333, 0.2367], ["C", 0.6667, 0.6667, 0.2367], ["C", 0.8333, 0.0, 0.2367], ["C", 0.6667, 0.1667, 0.2367], ["C", 0.8333, 0.5, 0.2367], ["C", 0.0, 0.8333, 0.2367], ["C", 0.0, 0.3333, 0.2367], ["H", 0.1667, 0.6667, 0.2604], ["H", 0.3333, 0.0, 0.2604], ["H", 0.1667, 0.1667, 0.2604], ["H", 0.3333, 0.5, 0.2604], ["H", 0.5, 0.8333, 0.2604], ["H", 0.5, 0.3333, 0.2604], ["H", 0.6667, 0.6667, 0.2604], ["H", 0.8333, 0.0, 0.2604], ["H", 0.6667, 0.1667, 0.2604], ["H", 0.8333, 0.5, 0.2604], ["H", 0.0, 0.8333, 0.2604], ["H", 0.0, 0.3333, 0.2604], ["Dy", 0.7082, 0.21, 0.7454], ["Dy", 0.3001, 0.8661, 0.6766], ["O", 0.383, 0.676, 0.9014], ["O", 0.3303, 0.1734, 0.6436], ["O", 0.9287, 0.4157, 0.7549], ["Dy", 0.3351, 0.5424, 0.6736], ["O", 0.7904, 0.787, 0.7494], ["O", 0.0256, 0.5015, 0.961], ["O", 0.0352, 0.3315, 0.9093], ["Dy", 0.1311, 0.1337, 0.6699], ["O", 0.6753, 0.3421, 0.9621], ["O", 0.0689, 0.8131, 0.7695], ["O", 0.6759, 0.5386, 0.6944], ["Dy", 0.6496, 0.5414, 0.9276], ["Dy", 0.678, 0.1055, 0.6753], ["O", 0.8356, 0.664, 0.6433], ["O", 0.4538, 0.3236, 0.7513], ["O", 0.3773, 0.402, 0.9197], ["O", 0.2965, 0.7524, 0.7729], ["Dy", 0.5339, 0.852, 0.9325], ["O", 0.7466, 0.0135, 0.9011], ["O", 0.2506, 0.6625, 0.7063], ["O", 0.6658, 0.336, 0.6438], ["Dy", 0.4602, 0.7861, 0.7327], ["O", 0.0385, 0.113, 0.7452], ["O", 0.8451, 0.1746, 0.9615], ["O", 0.1965, 0.3339, 0.9641], ["O", 0.0044, 0.5148, 0.6433], ["Dy", 0.0479, 0.3322, 0.8595], ["Dy", 0.8553, 0.3832, 0.9252], ["Dy", 0.4255, 0.5381, 0.8635], ["Dy", 0.2267, 0.509, 0.9327], ["O", 0.5055, 0.0037, 0.9624], ["Dy", 0.4771, 0.152, 0.9282], ["O", 0.9148, 0.9723, 0.697], ["Dy", 0.0953, 0.6316, 0.743], ["O", 0.7025, 0.5245, 0.7808], ["O", 0.6569, 0.8509, 0.6422], ["Be", 0.9137, 0.0781, 0.7207], ["O", 0.7848, 0.7961, 0.9216], ["Be", 0.9732, 0.3423, 0.7781], ["O", 0.9013, 0.6, 0.9102], ["Be", 0.3546, 0.3483, 0.9535], ["O", 0.4919, 0.7906, 0.8328], ["O", 0.6443, 0.3498, 0.9063], ["Be", 0.7193, 0.2653, 0.8512], ["O", 0.174, 0.3401, 0.644], ["Be", 0.641, 0.0433, 0.883], ["O", 0.5408, 0.6903, 0.7008], ["Dy", 0.8618, 0.7315, 0.7945], ["Dy", 0.7883, 0.5315, 0.8646], ["O", 0.8173, 0.1402, 0.7163], ["O", 0.6655, 0.1023, 0.852], ["O", 0.8911, 0.7469, 0.8432], ["O", 0.1313, 0.3734, 0.7854], ["Be", 0.3156, 0.2794, 0.897], ["Dy", 0.3314, 0.5894, 0.7995], ["Dy", 0.6089, 0.5606, 0.7387], ["Dy", 0.8157, 0.8661, 0.872], ["O", 0.4835, 0.0037, 0.6434], ["O", 0.987, 0.1041, 0.8455], ["Be", 0.7477, 0.8843, 0.7664], ["Dy", 0.7408, 0.7652, 0.6732], ["O", 0.8256, 0.6858, 0.9653], ["O", 0.496, 0.5045, 0.645], ["Dy", 0.2852, 0.9494, 0.7927], ["O", 0.6737, 0.8359, 0.9674], ["O", 0.5218, 0.109, 0.7866], ["O", 0.6488, 0.3453, 0.8374], ["Dy", 0.1826, 0.0708, 0.8564], ["O", 0.222, 0.5553, 0.8473], ["O", 0.3489, 0.198, 0.9634], ["O", 0.676, 0.2854, 0.7012], ["O", 0.8416, 0.1727, 0.6425], ["O", 0.4838, 0.9638, 0.7045], ["O", 0.3564, 0.682, 0.9641], ["O", 0.8649, 0.3682, 0.8686], ["Dy", 0.6449, 0.0073, 0.8076], ["O", 0.2067, 0.997, 0.6954], ["Dy", 0.5031, 0.3271, 0.6772], ["O", 0.9852, 0.9741, 0.6403], ["Dy", 0.0172, 0.1235, 0.7966], ["O", 0.3182, 0.1392, 0.8974], ["O", 0.4432, 0.483, 0.8189], ["Dy", 0.3435, 0.7981, 0.8633], ["O", 0.0233, 0.9764, 0.8958], ["O", 0.2518, 0.3096, 0.8693], ["O", 0.8091, 0.912, 0.7989], ["O", 0.6424, 0.6129, 0.8801], ["Be", 0.8015, 0.822, 0.9552], ["Dy", 0.024, 0.8919, 0.726], ["O", 0.3236, 0.6939, 0.6427], ["Dy", 0.95, 0.1098, 0.9275], ["O", 0.8527, 0.203, 0.7925], ["Dy", 0.5129, 0.3336, 0.7998], ["O", 0.4093, 0.5649, 0.7553], ["O", 0.3019, 0.3401, 0.6976], ["O", 0.2312, 0.1262, 0.8054], ["O", 0.4903, 0.9808, 0.8987], ["O", 0.6432, 0.9391, 0.7607], ["O", 0.9877, 0.6833, 0.7087], ["Dy", 0.2614, 0.327, 0.7448], ["O", 0.9701, 0.9715, 0.9636], ["Dy", 0.0163, 0.8146, 0.9289], ["Dy", 0.8533, 0.5081, 0.6759], ["O", 0.169, 0.8437, 0.9627], ["O", 0.2519, 0.9106, 0.8401], ["O", 0.4971, 0.4934, 0.9665]]}, "structure_after_r2scan": {"lattice_angstrom": [[9.228, 5.328, 0.0], [-9.228, 5.328, 0.0], [0.0, 0.0, 45.214]], "sites_fractional": [["Si", 0.9983, 0.4995, 0.6073], ["Si", 0.1631, 0.8332, 0.5974], ["Si", 0.9943, 0.9974, 0.6045], ["Si", 0.1634, 0.3318, 0.6078], ["Si", 0.3329, 0.6709, 0.6072], ["Si", 0.3289, 0.1689, 0.6068], ["Si", 0.4986, 0.503, 0.6084], ["Si", 0.6656, 0.8396, 0.6074], ["Si", 0.4965, 0.9997, 0.6077], ["Si", 0.6629, 0.3329, 0.6066], ["Si", 0.8315, 0.6611, 0.6073], ["Si", 0.8335, 0.1706, 0.607], ["C", 0.1653, 0.6668, 0.5921], ["C", 0.3315, 0.0021, 0.5927], ["C", 0.1636, 0.1662, 0.5922], ["C", 0.3314, 0.5018, 0.5938], ["C", 0.4979, 0.8353, 0.5927], ["C", 0.4967, 0.335, 0.5931], ["C", 0.6669, 0.6695, 0.5941], ["C", 0.8306, 0.0023, 0.5919], ["C", 0.6627, 0.1659, 0.5931], ["C", 0.8313, 0.4976, 0.5923], ["C", 0.9949, 0.8293, 0.5913], ["C", 0.0004, 0.3353, 0.5927], ["Si", 0.1663, 0.6657, 0.5497], ["Si", 0.334, 0.0011, 0.5498], ["Si", 0.1663, 0.1676, 0.5507], ["Si", 0.3333, 0.5003, 0.5515], ["Si", 0.5004, 0.8338, 0.551], ["Si", 0.4992, 0.3342, 0.5511], ["Si", 0.6663, 0.6668, 0.5515], ["Si", 0.8325, 0.0009, 0.5506], ["Si", 0.6662, 0.1661, 0.5512], ["Si", 0.8324, 0.4988, 0.5509], ["Si", 0.9981, 0.8319, 0.5493], ["Si", 0.9998, 0.3333, 0.5511], ["C", 0.1667, 0.5, 0.5366], ["C", 0.3333, 0.8333, 0.5366], ["C", 0.1667, 1.0, 0.5366], ["C", 0.3333, 0.3333, 0.5366], ["C", 0.5, 0.6667, 0.5366], ["C", 0.5, 0.1667, 0.5366], ["C", 0.6667, 0.5, 0.5366], ["C", 0.8333, 0.8333, 0.5366], ["C", 0.6667, 1.0, 0.5366], ["C", 0.8333, 0.3333, 0.5366], ["C", 0.0, 0.6667, 0.5366], ["C", 0.0, 0.1667, 0.5366], ["Si", 0.1667, 0.5, 0.4947], ["Si", 0.3333, 0.8333, 0.4947], ["Si", 0.1667, 1.0, 0.4947], ["Si", 0.3333, 0.3333, 0.4947], ["Si", 0.5, 0.6667, 0.4947], ["Si", 0.5, 0.1667, 0.4947], ["Si", 0.6667, 0.5, 0.4947], ["Si", 0.8333, 0.8333, 0.4947], ["Si", 0.6667, 1.0, 0.4947], ["Si", 0.8333, 0.3333, 0.4947], ["Si", 0.0, 0.6667, 0.4947], ["Si", 0.0, 0.1667, 0.4947], ["C", 0.1667, 0.6667, 0.4808], ["C", 0.3333, 0.0, 0.4808], ["C", 0.1667, 0.1667, 0.4808], ["C", 0.3333, 0.5, 0.4808], ["C", 0.5, 0.8333, 0.4808], ["C", 0.5, 0.3333, 0.4808], ["C", 0.6667, 0.6667, 0.4808], ["C", 0.8333, 0.0, 0.4808], ["C", 0.6667, 0.1667, 0.4808], ["C", 0.8333, 0.5, 0.4808], ["C", 0.0, 0.8333, 0.4808], ["C", 0.0, 0.3333, 0.4808], ["Si", 0.1667, 0.6667, 0.439], ["Si", 0.3333, 0.0, 0.439], ["Si", 0.1667, 0.1667, 0.439], ["Si", 0.3333, 0.5, 0.439], ["Si", 0.5, 0.8333, 0.439], ["Si", 0.5, 0.3333, 0.439], ["Si", 0.6667, 0.6667, 0.439], ["Si", 0.8333, 0.0, 0.439], ["Si", 0.6667, 0.1667, 0.439], ["Si", 0.8333, 0.5, 0.439], ["Si", 0.0, 0.8333, 0.439], ["Si", 0.0, 0.3333, 0.439], ["C", 1.0, 0.5, 0.4252], ["C", 0.1667, 0.8333, 0.4252], ["C", 0.0, 0.0, 0.4252], ["C", 0.1667, 0.3333, 0.4252], ["C", 0.3333, 0.6667, 0.4252], ["C", 0.3333, 0.1667, 0.4252], ["C", 0.5, 0.5, 0.4252], ["C", 0.6667, 0.8333, 0.4252], ["C", 0.5, 1.0, 0.4252], ["C", 0.6667, 0.3333, 0.4252], ["C", 0.8333, 0.6667, 0.4252], ["C", 0.8333, 0.1667, 0.4252], ["Si", 1.0, 0.5, 0.3834], ["Si", 0.1667, 0.8333, 0.3834], ["Si", 0.0, 0.0, 0.3834], ["Si", 0.1667, 0.3333, 0.3834], ["Si", 0.3333, 0.6667, 0.3834], ["Si", 0.3333, 0.1667, 0.3834], ["Si", 0.5, 0.5, 0.3834], ["Si", 0.6667, 0.8333, 0.3834], ["Si", 0.5, 1.0, 0.3834], ["Si", 0.6667, 0.3333, 0.3834], ["Si", 0.8333, 0.6667, 0.3834], ["Si", 0.8333, 0.1667, 0.3834], ["C", 0.1667, 0.6667, 0.3694], ["C", 0.3333, 0.0, 0.3694], ["C", 0.1667, 0.1667, 0.3694], ["C", 0.3333, 0.5, 0.3694], ["C", 0.5, 0.8333, 0.3694], ["C", 0.5, 0.3333, 0.3694], ["C", 0.6667, 0.6667, 0.3694], ["C", 0.8333, 0.0, 0.3694], ["C", 0.6667, 0.1667, 0.3694], ["C", 0.8333, 0.5, 0.3694], ["C", 0.0, 0.8333, 0.3694], ["C", 0.0, 0.3333, 0.3694], ["H", 0.1667, 0.6667, 0.3457], ["H", 0.3333, 0.0, 0.3457], ["H", 0.1667, 0.1667, 0.3457], ["H", 0.3333, 0.5, 0.3457], ["H", 0.5, 0.8333, 0.3457], ["H", 0.5, 0.3333, 0.3457], ["H", 0.6667, 0.6667, 0.3457], ["H", 0.8333, 0.0, 0.3457], ["H", 0.6667, 0.1667, 0.3457], ["H", 0.8333, 0.5, 0.3457], ["H", 0.0, 0.8333, 0.3457], ["H", 0.0, 0.3333, 0.3457], ["Si", 0.0072, 0.4993, 0.9975], ["Si", 0.169, 0.833, 0.9982], ["Si", 0.9959, 0.9916, 1.0], ["Si", 0.1707, 0.3294, 0.0006], ["Si", 0.3367, 0.6667, 0.0002], ["Si", 0.3372, 0.1669, 0.9997], ["Si", 0.5013, 0.4987, 0.0018], ["Si", 0.6666, 0.8329, 0.003], ["Si", 0.5022, 0.9988, 0.9987], ["Si", 0.6695, 0.3336, 0.9984], ["Si", 0.8337, 0.6641, 0.0017], ["Si", 0.8355, 0.1662, 0.9978], ["C", 0.169, 0.6665, 0.0127], ["C", 0.3358, 0.9996, 0.0126], ["C", 0.1658, 0.1603, 0.0131], ["C", 0.3341, 0.4989, 0.0145], ["C", 0.5005, 0.8336, 0.0143], ["C", 0.5033, 0.3324, 0.0142], ["C", 0.6674, 0.6652, 0.0152], ["C", 0.8352, 0.0012, 0.014], ["C", 0.669, 0.1663, 0.0123], ["C", 0.8381, 0.4984, 0.0125], ["C", 0.0017, 0.8306, 0.014], ["C", 0.003, 0.3317, 0.0125], ["Si", 0.1666, 0.6664, 0.055], ["Si", 0.3338, 1.0, 0.055], ["Si", 0.166, 0.1649, 0.0554], ["Si", 0.3331, 0.4999, 0.0559], ["Si", 0.4996, 0.8336, 0.0559], ["Si", 0.5008, 0.3328, 0.0557], ["Si", 0.6664, 0.6659, 0.0564], ["Si", 0.8341, 0.0011, 0.0557], ["Si", 0.667, 0.1666, 0.0548], ["Si", 0.8345, 0.4994, 0.0551], ["Si", 0.0007, 0.833, 0.0557], ["Si", 0.0003, 0.3331, 0.055], ["C", 0.1667, 0.5, 0.0695], ["C", 0.3333, 0.8333, 0.0695], ["C", 0.1667, 1.0, 0.0695], ["C", 0.3333, 0.3333, 0.0695], ["C", 0.5, 0.6667, 0.0695], ["C", 0.5, 0.1667, 0.0695], ["C", 0.6667, 0.5, 0.0695], ["C", 0.8333, 0.8333, 0.0695], ["C", 0.6667, 1.0, 0.0695], ["C", 0.8333, 0.3333, 0.0695], ["C", 0.0, 0.6667, 0.0695], ["C", 0.0, 0.1667, 0.0695], ["Si", 0.1667, 0.5, 0.1114], ["Si", 0.3333, 0.8333, 0.1114], ["Si", 0.1667, 1.0, 0.1114], ["Si", 0.3333, 0.3333, 0.1114], ["Si", 0.5, 0.6667, 0.1114], ["Si", 0.5, 0.1667, 0.1114], ["Si", 0.6667, 0.5, 0.1114], ["Si", 0.8333, 0.8333, 0.1114], ["Si", 0.6667, 1.0, 0.1114], ["Si", 0.8333, 0.3333, 0.1114], ["Si", 0.0, 0.6667, 0.1114], ["Si", 0.0, 0.1667, 0.1114], ["C", 0.1667, 0.6667, 0.1253], ["C", 0.3333, 0.0, 0.1253], ["C", 0.1667, 0.1667, 0.1253], ["C", 0.3333, 0.5, 0.1253], ["C", 0.5, 0.8333, 0.1253], ["C", 0.5, 0.3333, 0.1253], ["C", 0.6667, 0.6667, 0.1253], ["C", 0.8333, 0.0, 0.1253], ["C", 0.6667, 0.1667, 0.1253], ["C", 0.8333, 0.5, 0.1253], ["C", 0.0, 0.8333, 0.1253], ["C", 0.0, 0.3333, 0.1253], ["Si", 0.1667, 0.6667, 0.1671], ["Si", 0.3333, 0.0, 0.1671], ["Si", 0.1667, 0.1667, 0.1671], ["Si", 0.3333, 0.5, 0.1671], ["Si", 0.5, 0.8333, 0.1671], ["Si", 0.5, 0.3333, 0.1671], ["Si", 0.6667, 0.6667, 0.1671], ["Si", 0.8333, 0.0, 0.1671], ["Si", 0.6667, 0.1667, 0.1671], ["Si", 0.8333, 0.5, 0.1671], ["Si", 0.0, 0.8333, 0.1671], ["Si", 0.0, 0.3333, 0.1671], ["C", 1.0, 0.5, 0.1809], ["C", 0.1667, 0.8333, 0.1809], ["C", 0.0, 0.0, 0.1809], ["C", 0.1667, 0.3333, 0.1809], ["C", 0.3333, 0.6667, 0.1809], ["C", 0.3333, 0.1667, 0.1809], ["C", 0.5, 0.5, 0.1809], ["C", 0.6667, 0.8333, 0.1809], ["C", 0.5, 1.0, 0.1809], ["C", 0.6667, 0.3333, 0.1809], ["C", 0.8333, 0.6667, 0.1809], ["C", 0.8333, 0.1667, 0.1809], ["Si", 1.0, 0.5, 0.2228], ["Si", 0.1667, 0.8333, 0.2228], ["Si", 0.0, 0.0, 0.2228], ["Si", 0.1667, 0.3333, 0.2228], ["Si", 0.3333, 0.6667, 0.2228], ["Si", 0.3333, 0.1667, 0.2228], ["Si", 0.5, 0.5, 0.2228], ["Si", 0.6667, 0.8333, 0.2228], ["Si", 0.5, 1.0, 0.2228], ["Si", 0.6667, 0.3333, 0.2228], ["Si", 0.8333, 0.6667, 0.2228], ["Si", 0.8333, 0.1667, 0.2228], ["C", 0.1667, 0.6667, 0.2367], ["C", 0.3333, 0.0, 0.2367], ["C", 0.1667, 0.1667, 0.2367], ["C", 0.3333, 0.5, 0.2367], ["C", 0.5, 0.8333, 0.2367], ["C", 0.5, 0.3333, 0.2367], ["C", 0.6667, 0.6667, 0.2367], ["C", 0.8333, 0.0, 0.2367], ["C", 0.6667, 0.1667, 0.2367], ["C", 0.8333, 0.5, 0.2367], ["C", 0.0, 0.8333, 0.2367], ["C", 0.0, 0.3333, 0.2367], ["H", 0.1667, 0.6667, 0.2604], ["H", 0.3333, 0.0, 0.2604], ["H", 0.1667, 0.1667, 0.2604], ["H", 0.3333, 0.5, 0.2604], ["H", 0.5, 0.8333, 0.2604], ["H", 0.5, 0.3333, 0.2604], ["H", 0.6667, 0.6667, 0.2604], ["H", 0.8333, 0.0, 0.2604], ["H", 0.6667, 0.1667, 0.2604], ["H", 0.8333, 0.5, 0.2604], ["H", 0.0, 0.8333, 0.2604], ["H", 0.0, 0.3333, 0.2604], ["Dy", 0.6924, 0.1665, 0.7435], ["Dy", 0.2952, 0.8359, 0.6766], ["O", 0.3712, 0.6487, 0.9016], ["O", 0.3243, 0.1638, 0.6431], ["O", 0.9111, 0.3769, 0.7532], ["Dy", 0.3236, 0.5142, 0.6734], ["O", 0.7781, 0.752, 0.7491], ["O", 0.0208, 0.4924, 0.9608], ["O", 0.0245, 0.3082, 0.9094], ["Dy", 0.1281, 0.1127, 0.6708], ["O", 0.6739, 0.3401, 0.9619], ["O", 0.0557, 0.7753, 0.7685], ["O", 0.6628, 0.5002, 0.6943], ["Dy", 0.6446, 0.5179, 0.9283], ["Dy", 0.6758, 0.0505, 0.6746], ["O", 0.8358, 0.6513, 0.6434], ["O", 0.4454, 0.2883, 0.7509], ["O", 0.3722, 0.3742, 0.9184], ["O", 0.2813, 0.7137, 0.7728], ["Dy", 0.5209, 0.8299, 0.9329], ["O", 0.7334, 0.9889, 0.901], ["O", 0.2384, 0.6303, 0.7062], ["O", 0.6583, 0.3362, 0.6426], ["Dy", 0.4429, 0.7472, 0.734], ["O", 0.0301, 0.0753, 0.7439], ["O", 0.8419, 0.1692, 0.9611], ["O", 0.1958, 0.3261, 0.9642], ["O", 0.0088, 0.5134, 0.6427], ["Dy", 0.0333, 0.2988, 0.8599], ["Dy", 0.8446, 0.359, 0.9265], ["Dy", 0.4083, 0.4983, 0.8655], ["Dy", 0.2116, 0.491, 0.9336], ["O", 0.5022, 0.9918, 0.9621], ["Dy", 0.4637, 0.1287, 0.928], ["O", 0.8956, 0.9283, 0.6961], ["Dy", 0.0797, 0.5941, 0.7428], ["O", 0.6883, 0.4937, 0.7814], ["O", 0.6622, 0.8518, 0.6436], ["Be", 0.9033, 0.0367, 0.7203], ["O", 0.771, 0.7719, 0.9216], ["Be", 0.9575, 0.3065, 0.7769], ["O", 0.8901, 0.5763, 0.9106], ["Be", 0.351, 0.3364, 0.953], ["O", 0.479, 0.7586, 0.8316], ["O", 0.635, 0.3218, 0.9059], ["Be", 0.708, 0.2354, 0.8513], ["O", 0.1691, 0.3236, 0.6439], ["Be", 0.6266, 0.017, 0.883], ["O", 0.5257, 0.6541, 0.7019], ["Dy", 0.8513, 0.701, 0.7942], ["Dy", 0.7757, 0.5018, 0.8649], ["O", 0.813, 0.1055, 0.7158], ["O", 0.6519, 0.0719, 0.8516], ["O", 0.8797, 0.719, 0.8433], ["O", 0.1165, 0.3393, 0.7843], ["Be", 0.2972, 0.2427, 0.8977], ["Dy", 0.3176, 0.5522, 0.8003], ["Dy", 0.5967, 0.5262, 0.7386], ["Dy", 0.7982, 0.8329, 0.8723], ["O", 0.4791, 0.9944, 0.644], ["O", 0.972, 0.0722, 0.8446], ["Be", 0.7347, 0.8493, 0.766], ["Dy", 0.7139, 0.7197, 0.6724], ["O", 0.8207, 0.6738, 0.9653], ["O", 0.4998, 0.5106, 0.6449], ["Dy", 0.2707, 0.9138, 0.7929], ["O", 0.6719, 0.831, 0.9668], ["O", 0.5061, 0.0704, 0.7863], ["O", 0.6372, 0.3149, 0.8374], ["Dy", 0.1631, 0.0342, 0.8564], ["O", 0.2114, 0.5209, 0.8478], ["O", 0.3479, 0.1892, 0.9633], ["O", 0.6655, 0.2407, 0.6985], ["O", 0.8338, 0.1768, 0.6425], ["O", 0.476, 0.9265, 0.7049], ["O", 0.3471, 0.669, 0.9639], ["O", 0.8537, 0.3392, 0.8681], ["Dy", 0.633, 0.9756, 0.8071], ["O", 0.1981, 0.9674, 0.6939], ["Dy", 0.4977, 0.2855, 0.678], ["O", 0.9859, 0.973, 0.6393], ["Dy", 0.0042, 0.0908, 0.7959], ["O", 0.2979, 0.1013, 0.8978], ["O", 0.4259, 0.4431, 0.8204], ["Dy", 0.3345, 0.7664, 0.8626], ["O", 0.0054, 0.9482, 0.8955], ["O", 0.2317, 0.2704, 0.8701], ["O", 0.7969, 0.8792, 0.7982], ["O", 0.632, 0.5844, 0.8802], ["Be", 0.7917, 0.8041, 0.955], ["Dy", 0.0123, 0.8546, 0.7245], ["O", 0.3244, 0.6806, 0.6432], ["Dy", 0.9329, 0.0852, 0.9271], ["O", 0.838, 0.1674, 0.7911], ["Dy", 0.5018, 0.3011, 0.8], ["O", 0.3986, 0.5279, 0.7563], ["O", 0.2959, 0.3136, 0.6981], ["O", 0.2138, 0.0877, 0.8049], ["O", 0.4757, 0.9531, 0.8984], ["O", 0.6315, 0.9057, 0.7599], ["O", 0.975, 0.6467, 0.7083], ["Dy", 0.2522, 0.2922, 0.7449], ["O", 0.9633, 0.9586, 0.9631], ["Dy", 0.0042, 0.7939, 0.9295], ["Dy", 0.8436, 0.4733, 0.6747], ["O", 0.165, 0.8367, 0.9623], ["O", 0.2384, 0.8758, 0.8399], ["O", 0.491, 0.4864, 0.9656]]}, "definitions": "The barrier for holes is the channel's valence edge less the insulator's, and that for electrons is the insulator's conduction edge less the channel's. By our own rule, the glass's valence edge passes over one filled level for every 20 anions, which in oxides usually puts it 0.2 to 0.7 eV under the highest, and with nitrogen can put it further. Its conduction edge passes over up to as many empty levels that are spread over fewer than ten atoms.", "run_times": ["r²SCAN and HSE06 on the channel's crystal in our DFT code (8 atoms): 8 s on 16 vCPUs (Intel Xeon).", "melt, quench and vibrations of the glass with PET-MAD, 6 runs (108 atoms): 1,762 to 3,429 s each on 4 vCPUs (AMD EPYC).", "r²SCAN relaxation of the glass in our DFT code, 6 runs (108 atoms): 103 to 550 s each on 16 vCPUs (AMD EPYC, Intel Xeon).", "levels of the glass in our DFT code, once with HSE06 and twice with dielectric-dependent PBE0, 6 runs (108 atoms): 233 to 528 s each on 16 vCPUs (AMD EPYC, Intel Xeon).", "melt and quench of the insulator on the channel with PET-MAD, 10 runs (276 atoms): 1,282 to 4,456 s each on 16 vCPUs (AMD EPYC).", "r²SCAN relaxation of the stack in our DFT code, 10 runs (372 atoms): 182 to 696 s each on 16 vCPUs (AMD EPYC, Intel Xeon)."]}